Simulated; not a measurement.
{"formula": "K2BaZn2Se4", "space_group": "C2/m", "property": "refractive index and optical absorption", "method": {"name": "r²SCAN+rVV10 by independent particles, moved to HSE06's gap, without excitons, local fields, phonons or spin–orbit coupling", "program": "dft", "known_error": "In our tests on 54 crystals with direct gaps over 1.2 eV, it missed the refractive index measured below the gap by 3% on average, while Abbe numbers were about a quarter too high, and absorption near the edge was often only half the measured."}, "notes": ["The onsets share the error of HSE06's gap. In our tests on 150 semiconductors to which it gave 1 to 4 eV, HSE06 missed the measured gap by 0.3 eV on average, and was up to about 1 eV too narrow in ionic ones.", "The remaining notes are on the crystal's structure and ground state.", "The gap in r²SCAN+rVV10 is typically 20 to 30% too narrow, by our tests."], "values": {"refractive_index_at_long_wavelengths": 2.14, "electronic_permittivity": 4.58, "refractive_index_at_589_nm": 2.26, "refractive_index_at_589_nm_by_polarisation": {"at 17° from c": 2.22, "along b": 2.28, "at 12° from a": 2.28}, "birefringence_at_long_wavelengths": 0.057, "birefringence_at_589_nm": 0.061, "abbe_number": null, "onset_of_direct_absorption_at_1_per_μm_eV": 2.84, "onset_above_band_gap_eV": 0.31, "onset_of_direct_absorption_at_10_per_μm_eV": 3.77, "direct_absorption_at_589_nm_per_μm": 0, "efficiency_of_an_ideal_solar_cell_0.5_μm_thick_by_direct_absorption_percent": 6.4}, "structure": {"cell": {"a": 16.934, "b": 4.219, "c": 8.707, "beta": 118.37}, "sites": [["K", "4i", 0.1173, 0, 0.5771], ["Ba", "2a", 0, 0, 0], ["Zn", "4i", 0.3284, 0, 0.0354], ["Se", "4i", 0.2193, 0, 0.1564], ["Se", "4i", 0.4817, 0, 0.2582]], "relaxed_in": "r²SCAN+rVV10", "starting_structure": "a calculated one from the Alexandria database"}, "ground_state": {"method": "r²SCAN+rVV10", "program": "dft", "energy_above_hull_meV_per_atom": 49, "magnetic_order": "none"}, "notes_on_the_results": {"notes": ["Every transition is moved up by 0.57 eV, which makes the least direct gap 2.63 eV, as in HSE06. The band gap in HSE06 is 2.53 eV, and without phonons nothing is absorbed between the two.", "The transition across r²SCAN+rVV10's least direct gap, at Γ, is weak: its Kane energy 2|p|²/m is 0.77 eV, as a mean over polarisations. The first transition at that point whose mean Kane energy is 1 eV or more lies 0.19 eV higher.", "Some polarisation reaches 1 per μm at 2.69 eV, and at 3.16 eV all of them do, a spread of 0.47 eV. The first polarisation lies along b and the last nearly perpendicular to the bc plane, 90° apart.", "Up to 10 eV, the mean ε₂, smoothed by 0.1 eV, has a peak of 7.2 at 7.0 eV.", "The mean index rises by 0.1101 from 656 to 486 nm, for an Abbe number of 11.4, which doesn't count, since the crystal absorbs at or near those wavelengths.", "Sunlight (AM1.5G) offers 5.8 mA/cm² above the band gap of 2.53 eV, of which a film 500 nm thick on a mirror, with no reflection at its front, absorbs 3.2 by direct transitions. With only the radiative loss of a perfect absorber with that gap, a film's efficiency would be 6.4%."]}, "run_times": {"this_property": ["HSE06 single point with band energies (9 atoms, 48 k-points, bands at 5 k-points): 12 s on 16 vCPUs (AMD EPYC).", "r²SCAN+rVV10 single point with independent-particle optics (9 atoms, 64 k-points, 32-point k-mesh for the optics, 112 bands, k·p interpolation between the k-points): 60 s on 4 vCPUs (Intel Xeon).", "r²SCAN+rVV10 single point with independent-particle optics (9 atoms, 64 k-points, 1 k-point for the optics, 23 empty bands): 38 s on 4 vCPUs (Intel Xeon).", "Together these used 9.7 vCPU-minutes."]}}